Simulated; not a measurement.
{"formula": "Sr2Ir3Al9", "space_group": "C2/c", "property": "plasma frequency and Fermi velocity", "method": {"name": "r²SCAN", "program": "The DFT code and BoltzTraP2 26.3.1", "known_error": "In our tests on 28 metals, its plasma frequencies missed the measured ones by 13% in the median and were mostly too high, most of all in the magnets Fe and FeSn, at 1.7 and 2.6 times the measured."}, "notes": ["BoltzTraP2 interpolated the bands from 927 irreducible k-points. The sums over the Fermi surface are at 300 K, without spin–orbit coupling. The plasma frequency is Drude's, unscreened. All electrons are taken to have one mean free path λ, which isn't calculated. Correlations that make electrons heavier are left out."], "structure": {"cell": {"a": 13.212, "b": 7.572, "c": 10.829, "beta": 114.17}, "sites": [["Sr", "8f", 0.1687, 0.084, 0.249], ["Ir", "4c", 0.25, 0.25, 0], ["Ir", "8f", 0.0853, 0.2443, 0.5005], ["Al", "4e", 0, 0.3761, 0.25], ["Al", "8f", 0.0616, 0.0882, 0.9339], ["Al", "8f", 0.0963, 0.4174, 0.0449], ["Al", "8f", 0.101, 0.3157, 0.7481], ["Al", "8f", 0.2258, 0.4193, 0.4378]], "relaxed_in": "r²SCAN", "starting_structure": "a calculated one from the Alexandria database"}, "values": {"plasma_frequency_eV": 3.13, "rms_fermi_velocity_1e5_m_per_s": 4.27, "resistivity_times_mean_free_path_1e-16_ohm_m2": 23.1, "lowest_plasma_frequency_eV": 1.86, "highest_plasma_frequency_eV": 3.73, "resistivity_times_mean_free_path_along_best_axis_1e-16_ohm_m2": 17.6, "resistivity_times_mean_free_path_along_worst_axis_1e-16_ohm_m2": 54.5}, "ground_state": {"method": "r²SCAN", "program": "dft", "energy_above_hull_meV_per_atom": 9, "magnetic_order": "none"}, "notes_on_the_results": {"notes": ["The plasma frequency is 3.73 eV at 4° from a, 3.47 along b and 1.86 at 4° from the normal to the ab plane, with a root mean square of 3.13. On their own k-mesh, these sums have 0.36 states per eV and atom at the Fermi level.", "The resistivity times λ is 17.6 × 10⁻¹⁶ Ω m² at 4° from a, 18.3 along b and 54.5 at 4° from the normal to the ab plane, with a harmonic mean of 23.1.", "The remaining notes are on the crystal's structure and ground state.", "The crystal lies 9 meV per atom above another structure of this formula, one built by analogy with a form of Ca₂Ir₃Al₉, in space group Cmcm."]}, "run_times": {"this_property": ["r²SCAN single point with band energies, 8 runs (28 atoms, 98 k-points): from 15 s (bands at 44 k-points) to 82 s (bands at 320 k-points) on 16 vCPUs (AMD EPYC), summing to 6.4 min.", "BoltzTraP2, band interpolation and Boltzmann transport, 4 runs (28 atoms, 8 bands): from 3 s (44 irreducible k-points) to 5 s (927 irreducible k-points) on 4 vCPUs (Intel Xeon), summing to 16 s.", "Together these used 1.7 vCPU-hours."]}}